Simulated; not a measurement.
{"formula": "V3Co20B6", "space_group": "Fm-3m", "property": "surface energy and work function", "of": {"face": "(1 1 0)", "terminations": ["V3Co6B2, with Co at 1.15 Å beneath it as cut", "Co, with 4 Co at 0.11 Å beneath it as cut"]}, "method": {"name": "r²SCAN on a slab", "program": "dft", "known_error": "In our r²SCAN tests on four faces of Fe and Ni, work functions were 0.25 to 1.0 eV too low, and Fe's mean surface energy matched measurement; other magnets' are untested."}, "notes": ["The slab was started in the crystal's magnetic order, and no other was tried at the face.", "The surface stress is rough: in our test on one face of a metal, it went from 0.8 to 1.9 N/m with the mesh and the thickness.", "The moments are sizes, for each element's outermost atoms, however deep those lie. Each is within a sphere whose radius is about 0.4 of its atom's shortest bond, so a change in that bond at the face changes the value by that alone.", "The slab's two sides differ, so its energy and stress are their means, and any pair of numbers is in the order of the terminations.", "The slab is bare and stoichiometric. A learned potential (PET-OMat) chose its cut and starting positions, from which r²SCAN relaxed it, with its middle held. A reconstruction may have been missed, and no other thickness was tried.", "The remaining notes are on the crystal's structure and ground state.", "r²SCAN puts the magnetic metals Cr, Fe and Co too low in energy beside many of their compounds, so one that has been made can seem unstable, most of all where that element is among its competing phases.", "r²SCAN can give a metal moments that are too large, or that the real one lacks, and can choose the wrong order."], "values": {"mean_surface_energy_J_per_m2": 2.82, "work_function_eV": [4.47, 4.62], "mean_tensile_surface_stress_averaged_over_directions_N_per_m": 1.7, "outer_atoms_move_out_from_slab_middle_A": [{"Co": -0.05, "V": {"least": -0.26, "greatest": 0.07}, "B": -0.06}, {"Co": -0.07}], "moment_within_spheres_of_topmost_atoms_μB": [{"Co": 1.59, "V": {"least": 1.39, "greatest": 2.11}}, {"Co": 1.71, "V": 0.62}], "their_moment_within_spheres_in_the_crystal_μB": [{"Co": {"least": 1.05, "greatest": 1.48}, "V": 0.81}, {"Co": 1.48, "V": 0.81}]}, "structure": {"cell": {"a": 10.376}, "sites": [["V", "4a", 0, 0, 0], ["V", "8c", 0.25, 0.25, 0.25], ["Co", "32f", 0.3804, 0.3804, 0.3804], ["Co", "48h", 0, 0.1717, 0.1717], ["B", "24e", 0.2723, 0, 0]], "relaxed_in": "r²SCAN", "starting_structure": "a calculated one from the Materials Project", "slab": {"atoms": 87, "thickness_A": 11.0, "surface_cell": {"a": 7.34, "b": 10.38, "gamma": 90.0}}}, "ground_state": {"method": "r²SCAN", "program": "dft", "energy_above_hull_meV_per_atom": 66, "magnetic_order": "ferrimagnetic"}, "notes_on_the_results": {"notes": ["The cut breaks 38.1 Co–Co (2.30 to 2.55 Å), 22.3 V–Co (2.34 to 2.84 Å) and 15.8 Co–B (2.06 to 2.08 Å) bonds per nm², for the two new faces together."]}, "run_times": {"this_property": ["The learned potential PET-OMat, first guess at the structure, which DFT may not use (29 atoms): 9 s on 4 vCPUs (AMD EPYC).", "The learned potential PET-OMat, screening and relaxations of candidate slabs, 3 runs (at most 96 atoms): from 33 s (1 face) to 54 s (3 faces) on 16 vCPUs (AMD EPYC), summing to 2.1 min.", "r²SCAN relaxation in a fixed cell, 2 runs (58 atoms, 25 k-points, spin-polarised, cell with vacuum): 87 s (6 steps) and 2.8 min (14 steps) on 16 vCPUs (AMD EPYC).", "r²SCAN relaxation in a fixed cell (87 atoms, 20 k-points, spin-polarised, cell with vacuum, 7 steps): 15 s on one H100 GPU.", "r²SCAN single point, 3 runs (spin-polarised): from 91 s (58 atoms, 64 k-points, cell with vacuum) to 7.0 min (87 atoms, 48 k-points, cell with vacuum) on 16 vCPUs, summing to 11 min.", "r²SCAN single point, 3 runs (spin-polarised): from 7 s (58 atoms, 64 k-points, cell with vacuum) to 9 s (29 atoms, 832 k-points) on one H100 GPU, summing to 23 s.", "r²SCAN relaxation in a fixed cell, 2 runs (58 atoms, 25 k-points, spin-polarised, cell with vacuum, 6 steps): 2.6 to 3.6 min each on 16 vCPUs (Intel Xeon).", "r²SCAN single point, 2 runs (58 atoms, 64 k-points, spin-polarised, cell with vacuum): 4.4 to 4.5 min each on 16 vCPUs (Intel Xeon).", "Together these used 8.5 vCPU-hours and 38 s of an H100.", "These runs were for 5 cuts of its faces together."]}}